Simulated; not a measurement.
{"material": "PtTeSe on WS₂", "family": "stacked monolayers of transition-metal dichalcogenides", "design": {"first": "WS2", "second": "PtTeSe"}, "what": "The band offsets of one monolayer on another. The barrier for an electron is the second sheet's conduction edge less the first's, and for a hole the first's valence edge less the second's. Where a sheet's two faces are of different elements, the one named last faces the other sheet. A polar sheet's free structure may be given either way up. No sheet's stability was tested. Structures are Cartesian, in Å.", "method": "Each free sheet is relaxed in r²SCAN+rVV10 within its structure type, after a rough relaxation in PBEsol. Its band edges against the vacuum are HSE06's, with r²SCAN's shift by spin–orbit coupling. A slightly strained common cell, relaxed in r²SCAN+rVV10, adds the dipole that joining makes. It stands for a twisted or incommensurate stack, on which the spacing and binding depend. The sheets' mixing of states and screening of each other are left out, as are excitons, and an alloy is one ordered cell. All is in VASP, without spin polarisation.", "check_against_measurements": {"summary": "Five measured barriers for electrons, all between dichalcogenides of Mo, W or Pt, were missed by 0.07 eV on average, and the difference between two that share a sheet by 0.13 eV, against 0.29 for predicting no change. Three are differences of excitons' energies that neglect their binding, so are probably too small (Baranowski 2017, Catanzaro 2023, Zhao 2024), one is converted from a valence offset (Li 2021, with Goryca 2019's gaps), and the only one from tunnelling spectra was missed by 0.26 eV (Zhang 2025). No polar sheet, no sheet of Zr, Hf or Pd, and no gap or binding energy was checked.", "properties": {"barrier for electrons": {"bar": "missed, with only five measured junctions and four independent changes, where it asks for six of each (their error in a change was 0.13 eV, against 0.29 for predicting none)", "least_change_taken_as_resolved": "0.3 eV"}}, "failed": {"barrier for holes": "an error in a change of 1.12 eV, against a bar of 0.35 and 1.07 for predicting no change, mostly through three doubtful measurements among nine"}}, "caution": "Some of these results are doubtful; see the notes after them.", "first": {"name": "WS2", "formula": "WS2", "structure_type": "trigonal prisms, like MoS₂", "edges_against_the_facing_vacuum_eV": {"r2SCAN": {"valence": -5.894, "conduction": -3.929}, "HSE06": {"valence": -6.093, "conduction": -3.777}, "HSE06_with_spin_orbit_shift": {"valence": -5.878, "conduction": -3.834}}, "edges_in_this_cell's_zone": ["K", "K"], "gap_eV": 2.044, "least_direct_gap_eV": 2.044, "vacuum_rise_from_far_to_facing_side_eV": -0.0, "before_relaxing": {"symbols": ["S", "W", "S"], "cell": [[3.1702, 0.0, 0.0], [-1.5851, 2.745474, 0.0], [0.0, 0.0, 17.166287]], "positions": [[0.0, 1.830316, 7.0], [0.0, 0.0, 8.583144], [0.0, 1.830316, 10.166287]]}, "relaxed": {"symbols": ["S", "W", "S"], "cell": [[3.173337, 0.0, 0.0], [-1.586668, 2.74819, 0.0], [0.0, 0.0, 17.126216]], "positions": [[-0.0, 1.832127, 7.0], [-0.0, 0.0, 8.563108], [-0.0, 1.832127, 10.126216]]}}, "second": {"name": "PtTeSe", "formula": "PtTeSe", "structure_type": "octahedra, like CdI₂", "edges_against_the_facing_vacuum_eV": {"r2SCAN": {"valence": -5.848, "conduction": -4.722}, "HSE06": {"valence": -5.997, "conduction": -4.565}, "HSE06_with_spin_orbit_shift": {"valence": -5.727, "conduction": -4.596}}, "edges_in_this_cell's_zone": ["Γ", "0.82 Å⁻¹ from Γ"], "gap_eV": 1.131, "least_direct_gap_eV": 1.656, "vacuum_rise_from_far_to_facing_side_eV": 0.883, "before_relaxing": {"symbols": ["Se", "Pt", "Te"], "cell": [[3.6608, 0.0, 0.0], [-1.8304, 3.170346, 0.0], [0.0, 0.0, 17.188142]], "positions": [[-0.0, 2.113564, 7.0], [0.0, 0.0, 8.444454], [1.8304, 1.056782, 10.188142]]}, "relaxed": {"symbols": ["Se", "Pt", "Te"], "cell": [[3.832608, 0.0, 0.0], [-1.916304, 3.319136, 0.0], [0.0, 0.0, 16.727501]], "positions": [[-0.0, 2.212757, 7.0], [-0.0, 0.0, 8.309944], [1.916304, 1.106379, 9.727501]]}}, "alignment": "type I, with both carriers lowest in PtTeSe", "barriers_from_first_into_second_eV": {"electron": -0.706, "hole": -0.206}, "stack": {"principal_strains": [[0.0025, 0.0025], [-0.0024, -0.0024]], "spacing_A": 3.403, "rigid_binding_meV_per_A2": 16.0, "rise_of_second_sheet_by_the_dipole_eV": 0.055, "before_relaxing": {"symbols": ["S", "W", "S", "S", "W", "S", "S", "W", "S", "S", "W", "S", "S", "W", "S", "S", "W", "S", "S", "W", "S", "S", "W", "S", "S", "W", "S", "S", "W", "S", "S", "W", "S", "S", "W", "S", "S", "W", "S", "Se", "Pt", "Te", "Se", "Pt", "Te", "Se", "Pt", "Te", "Se", "Pt", "Te", "Se", "Pt", "Te", "Se", "Pt", "Te", "Se", "Pt", "Te", "Se", "Pt", "Te", "Se", "Pt", "Te"], "cell": [[11.46976, 0.0, 0.0], [5.734881, 9.933105, 0.0], [0.0, 0.0, 23.192717]], "positions": [[10.146327, 7.895545, 7.0], [8.822893, 9.16902, 8.563108], [10.146327, 7.895545, 10.126216], [13.23434, 7.13146, 7.0], [11.910905, 8.404935, 8.563108], [13.23434, 7.13146, 10.126216], [4.852592, 6.367375, 7.0], [14.998918, 7.64085, 8.563108], [4.852592, 6.367375, 10.126216], [7.940604, 5.60329, 7.0], [6.61717, 6.876765, 8.563108], [7.940604, 5.60329, 10.126216], [11.028616, 4.839205, 7.0], [9.705182, 6.11268, 8.563108], [11.028616, 4.839205, 10.126216], [2.646868, 4.07512, 7.0], [12.793194, 5.348595, 8.563108], [2.646868, 4.07512, 10.126216], [5.734881, 3.311035, 7.0], [4.411447, 4.58451, 8.563108], [5.734881, 3.311035, 10.126216], [8.822893, 2.54695, 7.0], [7.499459, 3.820425, 8.563108], [8.822893, 2.54695, 10.126216], [11.910905, 1.782865, 7.0], [10.587471, 3.05634, 8.563108], [11.910905, 1.782865, 10.126216], [3.529158, 1.01878, 7.0], [2.205723, 2.292255, 8.563108], [3.529158, 1.01878, 10.126216], [6.61717, 0.254695, 7.0], [5.293736, 1.52817, 8.563108], [6.61717, 0.254695, 10.126216], [15.440063, 9.423715, 7.0], [8.381748, 0.764085, 8.563108], [15.440063, 9.423715, 10.126216], [7.058315, 8.65963, 7.0], [0.0, 0.0, 8.563108], [7.058315, 8.65963, 10.126216], [6.04488, 5.688392, 13.465216], [4.133254, 6.79207, 14.77516], [4.133254, 4.584713, 16.192717], [9.868134, 5.688392, 13.465216], [7.956507, 6.79207, 14.77516], [7.956507, 4.584713, 16.192717], [13.691387, 5.688392, 13.465216], [11.779761, 6.79207, 14.77516], [11.779761, 4.584713, 16.192717], [4.133253, 2.377357, 13.465216], [2.221627, 3.481035, 14.77516], [2.221627, 1.273678, 16.192717], [7.956507, 2.377357, 13.465216], [6.04488, 3.481035, 14.77516], [6.04488, 1.273678, 16.192717], [11.77976, 2.377357, 13.465216], [9.868134, 3.481035, 14.77516], [9.868134, 1.273678, 16.192717], [7.956507, 8.999426, 13.465216], [0.31, 0.17, 14.77516], [6.044881, 7.895748, 16.192717], [11.77976, 8.999426, 13.465216], [4.133253, 0.17, 14.77516], [9.868134, 7.895748, 16.192717], [15.603014, 8.999426, 13.465216], [7.956507, 0.17, 14.77516], [13.691388, 7.895748, 16.192717]]}, "relaxed": {"symbols": ["S", "W", "S", "S", "W", "S", "S", "W", "S", "S", "W", "S", "S", "W", "S", "S", "W", "S", "S", "W", "S", "S", "W", "S", "S", "W", "S", "S", "W", "S", "S", "W", "S", "S", "W", "S", "S", "W", "S", "Se", "Pt", "Te", "Se", "Pt", "Te", "Se", "Pt", "Te", "Se", "Pt", "Te", "Se", "Pt", "Te", "Se", "Pt", "Te", "Se", "Pt", "Te", "Se", "Pt", "Te", "Se", "Pt", "Te"], "cell": [[11.46976, 0.0, 0.0], [5.734881, 9.933105, 0.0], [0.0, 0.0, 23.263924]], "positions": [[10.145341, 7.894631, 7.005344], [8.822032, 9.16814, 8.564534], [10.144934, 7.894635, 10.129873], [13.23378, 7.132783, 7.004475], [11.909974, 8.406448, 8.565398], [13.233263, 7.135596, 10.127141], [4.852886, 6.366655, 7.003521], [14.998142, 7.641316, 8.561931], [4.848703, 6.370406, 10.126399], [7.941141, 5.60279, 7.00451], [6.616401, 6.875858, 8.564028], [7.94129, 5.603699, 10.129514], [11.030293, 4.839357, 7.004275], [9.705605, 6.111794, 8.566123], [11.032691, 4.836776, 10.126602], [2.647678, 4.075547, 7.004472], [12.794734, 5.348903, 8.565555], [2.646224, 4.072453, 10.128893], [5.734872, 3.311209, 7.006728], [4.411326, 4.584493, 8.567133], [5.736513, 3.311691, 10.132673], [8.822545, 2.547545, 7.001674], [7.500218, 3.821082, 8.565613], [8.829833, 2.548002, 10.119367], [11.910845, 1.783638, 7.00045], [10.589442, 3.056226, 8.560275], [11.911566, 1.777188, 10.115424], [3.529494, 1.018784, 7.00391], [2.206426, 2.291128, 8.563008], [3.527557, 1.014833, 10.127355], [6.615916, 0.255049, 7.003268], [5.293573, 1.528573, 8.566548], [6.619972, 0.257985, 10.125812], [15.439434, 9.422343, 7.0], [8.381637, 0.765542, 8.559518], [15.439296, 9.428087, 10.113438], [7.059925, 8.65911, 7.001899], [-0.000333, -0.001364, 8.556732], [7.052567, 8.658226, 10.120267], [6.046779, 5.686616, 13.52472], [4.133299, 6.791413, 14.839757], [4.132958, 4.584211, 16.263924], [9.865148, 5.69101, 13.524437], [7.95712, 6.791531, 14.838457], [7.955777, 4.585453, 16.262861], [13.691378, 5.686201, 13.524543], [11.779253, 6.792461, 14.83777], [11.779522, 4.58418, 16.26214], [4.134562, 2.37982, 13.523971], [2.221655, 3.48234, 14.839698], [2.222263, 1.273494, 16.262464], [7.949286, 2.37686, 13.529362], [6.044222, 3.480981, 14.840315], [6.045504, 1.274121, 16.263019], [11.778116, 2.38371, 13.532442], [9.867576, 3.482057, 14.838787], [9.868018, 1.27379, 16.261629], [7.963406, 9.002283, 13.528304], [0.310411, 0.170101, 14.838928], [6.044331, 7.895723, 16.262196], [11.778981, 8.995294, 13.525162], [4.132883, 0.170031, 14.838971], [9.86823, 7.895854, 16.261907], [15.604613, 8.99374, 13.534084], [7.954892, 0.169638, 14.838957], [13.691084, 7.895149, 16.262066]]}}, "notes_on_the_results": {"warnings": ["One barrier is too near zero for this method to settle the type of alignment."]}, "run_times": ["r²SCAN+rVV10 relaxation of a free sheet in VASP, on 10×10 k-points (3 atoms): 177 s on 16 vCPUs (AMD EPYC).", "r²SCAN and HSE06 bands of a free sheet in VASP, on 18×18 k-points (3 atoms): 328 s on 16 vCPUs (AMD EPYC).", "r²SCAN bands of a free sheet with spin–orbit coupling in VASP, on 36×36 k-points (3 atoms): 400 s on 16 vCPUs (AMD EPYC).", "r²SCAN+rVV10 relaxation of a free sheet in VASP, on 8×8 k-points (3 atoms): 278 s on 16 vCPUs (AMD EPYC).", "r²SCAN and HSE06 bands of a free sheet in VASP, on 12×12 k-points (3 atoms): 87 s on 16 vCPUs (Intel Xeon).", "r²SCAN bands of a free sheet with spin–orbit coupling in VASP, on 24×24 k-points (3 atoms): 518 s on 16 vCPUs (AMD EPYC).", "r²SCAN+rVV10 search for the stack's spacing in VASP, on 2×2 k-points (66 atoms): 2,515 s on 60 vCPUs (AMD EPYC).", "r²SCAN+rVV10 relaxation of the stack in VASP, on 2×2 k-points (66 atoms): 1,769 s on 60 vCPUs (AMD EPYC).", "r²SCAN+rVV10 energy and dipole of the stack in VASP, on 2×2 k-points (66 atoms): 335 s on 60 vCPUs (Intel Xeon).", "r²SCAN+rVV10 energy and dipole of the stack's lower sheet in VASP, on 2×2 k-points (39 atoms): 329 s on 60 vCPUs (AMD EPYC).", "r²SCAN+rVV10 energy and dipole of the stack's upper sheet in VASP, on 2×2 k-points (27 atoms): 97 s on 60 vCPUs (Intel Xeon)."]}